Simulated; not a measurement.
{"material": "amorphous Zr₉₁Y₉ oxide", "nominal_atomic_percent": {"O": 66.16, "Y": 3.05, "Zr": 30.8}, "how_its_cells_were_made": "The learned potential PET-MAD-S 1.6 cooled 6 melts of about 100 atoms (starting temperature 3700 to 4200 K) at 80 to 92 K/ps, with its pressure corrected to DFT's, to 45% of their starting temperature, and then to 300 K in a few ps. VASP, in r²SCAN+rVV10 without spin, then relaxed each glass's atoms and volume at 0 K. Springs kept the hot anions from pairing. So fast a quench leaves more disorder than a real glass has, and the composition may really crystallise or unmix.", "cell": "Number 4 of 6. One cell's values scatter about the glass's.", "atoms_in_the_cell": {"O": 65, "Y": 2, "Zr": 31}, "structure": {"method": "A learned potential's quench, last relaxed in r²SCAN+rVV10 by our DFT code.", "cubic_cell_side_angstrom": 10.708, "positions_angstrom": {"O": [[6.73, 3.42, 8.95], [5.7, 1.62, 0.45], [8.75, 3.54, 4.17], [0.57, 1.01, 8.36], [3.92, 6.82, 6.84], [3.53, 4.55, 5.19], [1.68, 3.71, 7.86], [0.52, 5.02, 4.89], [5.88, 7.54, 8.96], [4.34, 3.92, 10.7], [8.55, 0.23, 8.2], [10.08, 9.1, 2.06], [1.61, 6.62, 1.98], [1.47, 10.16, 5.44], [4.4, 10.08, 2.92], [10.63, 7.4, 0.24], [1.61, 2.32, 5.39], [6.65, 4.1, 1.69], [6.7, 5.46, 10.34], [8.67, 6.25, 4.79], [2.46, 9.23, 10.63], [3.46, 1.35, 8.03], [8.34, 7.61, 9.92], [0.34, 1.59, 2.92], [8.71, 8.4, 7.45], [7.04, 9.18, 2.17], [8.63, 0.45, 2.89], [1.65, 7.26, 4.78], [3.94, 6.25, 9.85], [7.06, 10.68, 5.4], [10.68, 9.44, 9.17], [0.69, 0.71, 0.33], [6.21, 9.27, 7.24], [6.25, 7.74, 4.75], [9.51, 5.1, 9.96], [6.49, 4.84, 4.42], [6.0, 1.1, 8.19], [3.01, 1.79, 2.73], [1.09, 5.95, 9.09], [3.91, 4.81, 2.39], [3.35, 9.47, 8.13], [4.22, 4.0, 8.11], [9.74, 5.84, 7.26], [9.3, 2.67, 9.22], [1.62, 9.89, 2.86], [6.57, 5.68, 6.89], [8.34, 1.74, 0.49], [4.17, 1.41, 5.51], [3.0, 1.66, 10.52], [9.26, 4.11, 1.59], [0.69, 8.0, 7.1], [6.75, 6.69, 2.1], [5.69, 9.77, 10.22], [1.12, 4.03, 2.64], [3.99, 9.49, 5.44], [6.34, 1.53, 3.02], [7.04, 2.75, 6.05], [4.5, 7.69, 1.17], [9.39, 6.49, 2.24], [9.74, 1.08, 5.19], [9.6, 8.91, 4.99], [4.01, 6.92, 3.84], [1.27, 3.87, 0.05], [8.35, 9.96, 0.04], [9.38, 3.35, 6.82]], "Y": [[10.44, 10.2, 6.92], [4.86, 2.78, 2.14]], "Zr": [[2.63, 4.69, 9.44], [5.07, 6.02, 5.31], [4.77, 10.71, 6.93], [10.2, 7.44, 8.89], [7.29, 9.12, 9.0], [1.58, 2.24, 1.42], [7.95, 5.17, 2.92], [7.77, 2.08, 7.78], [5.31, 8.37, 2.97], [8.02, 3.77, 10.7], [5.66, 5.53, 8.67], [4.81, 2.25, 9.49], [10.48, 4.18, 8.34], [2.08, 0.23, 9.36], [0.09, 3.03, 4.36], [10.39, 10.41, 3.63], [7.76, 1.56, 4.41], [9.7, 0.65, 9.96], [2.34, 5.53, 3.65], [5.16, 5.7, 1.05], [8.05, 4.67, 5.93], [2.63, 8.26, 6.31], [3.12, 2.95, 6.46], [3.0, 0.19, 4.13], [7.09, 0.41, 1.39], [4.29, 8.42, 9.93], [8.52, 8.04, 1.22], [10.48, 6.87, 5.54], [0.05, 5.4, 1.01], [1.26, 8.54, 1.39], [7.57, 8.8, 5.76]]}}, "density": {"method": "The volume that VASP's r²SCAN+rVV10 gave after the learned potential's quench.", "known_error": "It was 4% from the measured density (root mean square) in 45 oxide glasses and dense films.", "g_per_cm3": 5.47}, "thermal_conductivity": {"method": "Calculated by the harmonic theory of Allen and Feldman, in r²SCAN+rVV10 without spin, by our plane-wave PAW DFT code. That relaxed the cell's atoms again at its volume, to 0.003 eV/Å, and found its force constants by perturbation theory, at 500 eV and Γ. They were interpolated to 4×4×4 wavevectors, with the long-ranged forces of the Born charges. A mode's diffusivity sums its couplings to the others by the heat flux, and we gave that sum's delta function a Gaussian's standard deviation of 1.2 meV, which is four spacings of the lower half of the modes. The modes have Bose–Einstein statistics, and the structure is frozen at every temperature. Anharmonicity, the long free paths of sound waves, any electrons' heat and a film's interfaces are left out.", "known_error": "It usually reads low, and it failed its check on films. For about 55 bulk oxide glasses at room temperature, it gave a median 0.8 of the measured value, and 0.65 to 1.1 for eight in ten. About a quarter of those were measured as diffusivities, which we multiplied by our own heat capacities. For 19 oxide and nitride films the median was 0.8 too, but that range was 0.5 to 1.6, and it predicted the changes between one laboratory's films no better than assuming none. In–Zn and In–Ga–Zn oxides read 0.45 to 0.75, and no oxide of Hf or Zr could be checked. Other temperatures are nearly unchecked, and the cold values can be much lower still, as Si₃N₄'s was at 100 K.", "at_300_k_w_per_m_k": 1.05, "along_x_y_and_z_at_300_k_w_per_m_k": [1.09, 1.02, 1.05], "by_temperature_w_per_m_k": {"100 K": 0.51, "150 K": 0.725, "200 K": 0.877, "250 K": 0.981, "300 K": 1.05, "400 K": 1.14, "500 K": 1.19, "600 K": 1.22}}, "dielectric_response": {"method": "Perturbation theory in r²SCAN+rVV10 by our DFT code, on a shifted 2×2×2 mesh, with the ions' part from the harmonic modes at Γ. One soft mode can dominate that part in a cell.", "known_error": "These weren't themselves checked against measurements. In 356 oxide cells both constants were a median 2% above those of a method in VASP, whose static constant erred by about 25% against measured oxides. That one was 1.6 to 1.8 times too high for five of nine films with much La or Zr, and only 0.4 to 0.6 of the four highest measured constants, those of Nb₂O₅, SrTa₂O₆, LaLuO₃ and a bismuth borate.", "electronic_dielectric_constant": 4.65, "static_dielectric_constant": 24.4, "mean_born_charges_e": {"O": -2.57, "Y": 4.0, "Zr": 5.14}}, "run_times": ["r²SCAN+rVV10 relaxation, perturbation theory with a field and Allen–Feldman sums in our DFT code (98 atoms): 553 s on 16 vCPUs (AMD EPYC)."]}